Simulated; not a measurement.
{"formula": "MnPd12Bi3", "space_group": "P4/mmm", "property": "electric field gradients and quadrupole couplings", "method": {"name": "r²SCAN", "program": "dft", "known_error": "In our tests on 74 crystals, none a known magnet or with a U, 83 quadrupole couplings lay typically 10% from the measured ones, but small ones can be far off, and in four salts with nearly degenerate d orbitals Fe's Mössbauer splittings were mostly 1.6 to 3 times too large."}, "notes": ["Spin–orbit coupling is left out, which can move the gradients at and beside Bi. In our tests it moved some heavy elements' by next to nothing, and Bi's in Bi₂Se₃ by over half.", "The gradients are those of the magnetic state, whose order, uneven filling of the orbitals or slight distortion can give a site a gradient or an asymmetry that the structure's symmetry forbids. An NQR line leaves out the hyperfine field of that order, which would split it.", "The remaining notes are on the crystal's structure and ground state.", "r²SCAN can give a metal moments that are too large, or that the real one lacks, and can choose the wrong order."], "caution": "Some of these results are doubtful; see the notes after them.", "structure": {"cell": {"a": 4.06, "c": 16.155}, "sites": [["Mn", "1a", 0, 0, 0], ["Pd", "1c", 0.5, 0.5, 0], ["Pd", "1d", 0.5, 0.5, 0.5], ["Pd", "2h", 0.5, 0.5, 0.2491], ["Pd", "4i", 0, 0.5, 0.116], ["Pd", "4i", 0, 0.5, 0.3726], ["Bi", "1b", 0, 0, 0.5], ["Bi", "2g", 0, 0, 0.2374]], "relaxed_in": "r²SCAN", "starting_structure": "a calculated one from the Alexandria database"}, "values": {"sites": null}, "ground_state": {"method": "r²SCAN", "program": "dft", "energy_above_hull_meV_per_atom": 4, "magnetic_order": "antiferromagnetic", "kind_of_order_is_decided_in_this_method": false}, "notes_on_the_results": {"notes": ["The gradients are for atoms at rest. Vzz is the tensor's principal value of largest size, in 10²¹ V/m², and η its asymmetry. C_Q is the size of eQVzz/h, for ²⁰⁹Bi, which has spin 9/2 and Q = −422 mb (arXiv:2503.19488). A site's number counts its element's sites in the structure's order. None is given as a value, since a gradient at Bi didn't settle.", "The gradient at Bi1 didn't settle, since its Vzz of about +1.61 changes by 0.47 on a coarser mesh of k-points.", "At Bi2, Vzz = +3.83 along c and η = 0, so ²⁰⁹Bi has C_Q = 39.1 MHz and its highest NQR line at 6.52 MHz. A coarser mesh of k-points changes it by 11%.", "By Löwdin's projections, Bi2's p orbital along the axis of Vzz holds 1.01 electrons, and the two across it 1.01 each on average. These counts move charge from anions to cations, so they compare only between sites with like neighbours, and to about 0.03 electron. In our tests an imbalance of under 0.2 electron followed the gradient poorly.", "Vzz at other sites: Mn +0.83, Pd1 −2.65, Pd2 −8.59, Pd3 −8.63, Pd4 −6.46, Pd5 −8.11.", "At another element's site that isn't called unsure, a coarser mesh of k-points may change the gradient by up to a quarter, or by 0.04 × 10²¹ V/m² where it is small.", "The remaining notes are on the crystal's structure and ground state.", "The magnetic order is undecided, since the lowest states are too close to rank with confidence."]}, "run_times": {"this_property": ["r²SCAN single point with electric field gradients, 2 runs (32 atoms, spin-polarised, 800 eV cutoff): 4.1 min (196 k-points) and 6.7 min (98 k-points) on 16 vCPUs.", "r²SCAN single point (32 atoms, 512 k-points, spin-polarised): 8.8 min on 16 vCPUs (Intel Xeon).", "Together these used 5.2 vCPU-hours."]}}